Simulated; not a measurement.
{"formula": "ErFeO3", "space_group": "Pnma", "property": "relaxed structure and ground state", "method": {"name": "PBE0", "program": "our DFT code", "in_general": "The crystal is relaxed with density functional theory in our DFT code, a plane-wave PAW code, using PBE0, a hybrid functional with a quarter of exact exchange, with spin. DFT starts from a learned potential's guess (PET-MAD or PET-OMat) where that lies near the starting structure, and from the starting structure too where the guess goes far. A few collinear magnetic orders are tried wherever a moment survives, and the relaxation keeps the starting symmetry unless such an order lowers it. All this is at 0 K, for perfectly ordered crystals, without zero-point energy, spin–orbit coupling, a Hubbard U or long-range dispersion forces. Here r²SCAN relaxes each crystal first and searches its magnetic orders. PBE0 then relaxes it again on a coarser k-mesh, and its energy is corrected to the usual mesh by the change that r²SCAN shows between the two. In HSE06, where we tested it, that leaves an error of about 2 meV per atom in an insulator, and up to 20 in a metal. Where both functionals give a crystal no moments and a gap of over 0.15 eV, and r²SCAN shows that the coarser mesh displaces its structure, that is corrected in the same way.", "caveats": ["Holding 4f in the core can leave false steps in formation energy against La and Lu, which keep it in the valence. We haven't measured them in PBE0. A frozen 4f shell overstates the lanthanides' contraction. In our r²SCAN tests against measured cells, insulators' volumes were typically 2% too large with Pr or Nd and 1 to 2% too small with Dy to Tm, against 0.5% too large with Y, La or Lu.", "Our PAW files hold the 4f electrons of Er in the core, as those of a trivalent ion, so its 4f moments and levels are left out unless a method treats that shell by name."]}, "notes": ["Er is calculated as trivalent, with its 4f electrons held in the core, so their moment and levels are left out. Its PAW file is pslibrary's, regenerated by Quantum ESPRESSO 7.5's atomic code with an added f projector that was set by agreement with VASP.", "Holding 4f in the core can leave false steps in formation energy against La and Lu, which keep it in the valence. We haven't measured them in PBE0. A frozen 4f shell overstates the lanthanides' contraction. In our r²SCAN tests against measured cells, insulators' volumes were typically 2% too large with Pr or Nd and 1 to 2% too small with Dy to Tm, against 0.5% too large with Y, La or Lu."], "values": {"volume_Å3_per_atom": 11.01, "density_g_per_cm3": 8.18, "band_gap_eV": 4.42, "least_direct_gap_eV": 4.42, "magnetic_order_without_4f_moments": "antiferromagnetic", "net_spin_moment_without_4f_moments_μB_per_formula_unit": 0.0, "largest_atomic_spin_moment_without_4f_moments_μB": 3.98}, "structure": {"cell": {"a": 5.559, "b": 7.576, "c": 5.228}, "sites": [["Er", "4c", 0.0707, 0.25, 0.4794], ["Fe", "4a", 0, 0, 0], ["O", "4c", 0.4561, 0.25, 0.6179], ["O", "8d", 0.1944, 0.5604, 0.6918]], "relaxed_in": "PBE0", "starting_structure": "a measured one from the Crystallography Open Database", "before_relaxation": {"space_group": "Pnma", "cell": {"a": 5.582, "b": 7.591, "c": 5.263}, "sites": [["Er", "4c", 0.0691, 0.25, 0.4815], ["Fe", "4a", 0, 0, 0], ["O", "4c", 0.4594, 0.25, 0.6137], ["O", "8d", 0.1941, 0.5573, 0.691]]}}, "measured": ["Measured at an unlisted temperature: a = 5.582 Å, b = 7.591 Å and c = 5.263 Å (Marezio et al., Acta Crystallographica B 26, 2008, 1970; COD 2107087). The relaxed volume is 1.3% smaller. In the measured cell, the relaxed fractional coordinates put every atom within 0.03 Å of its measured place."], "notes_on_the_results": {"notes": ["Relaxed ErFeO₃: space group Pnma, 20 atoms in the primitive cell, 11.01 Å³ per atom, 8.18 g/cm³", "Neighbours: Er has 8 O at 2.20 to 2.69 Å [1 more O at 3.19 Å]. Fe has 6 O (2 at 1.99, 2 at 2.01 and 2 at 2.03 Å) [FeO₆ octahedron]. O1 has 2 Fe at 2.01 Å and 2 Er at 2.20 and 2.26 Å. O2 has 2 Fe at 1.99 and 2.03 Å (143° apart) and 3 Er (1 at 2.24, 1 at 2.46 and 1 at 2.69 Å). The shortest Er–Fe distance is 3.05 Å, Er–Er 3.67 Å and Fe–Fe 3.79 Å.", "Formation energy: −2.808 eV per atom, from hcp Er (space group P6_3/mmc), ferromagnetic bcc Fe (space group Im-3m) and O₂ molecules.", "Magnetism: antiferromagnetic, with no net moment. Spins are opposed in all of the Fe–Fe pairs at 3.79 Å and in all at 3.82 Å. The spins form alternating (110) layers, 2.2 Å apart. The pairs that O bridges at over 140° are Fe–O–Fe at 3.79 Å (141°) and 3.82 Å (143°), all opposed. The moments within atomic spheres, whose radii are about 0.4 of each atom's shortest bond and so grow with it, are Fe ±3.98 μB. Er's 4f moment is left out, since its 4f electrons are held in the core. r²SCAN searched the magnetic orders from 18 collinear starts, and its best with opposed spins was then relaxed in PBE0, as were parallel spins. In PBE0 it lies 187 meV per Fe below them. In r²SCAN itself, the best order with opposed spins lies 279 meV per Fe below parallel spins.", "r²SCAN had relaxed the crystal to 10.98 Å³ per atom.", "Band gap (PBE0): 4.42 eV, direct, at the zone-boundary point k = (0, 0.5, 0.5). On this structure r²SCAN's gap is 1.66 eV, and direct. Here k is in the reciprocal axes of the conventional cell."]}, "run_times": {"this_calculation": ["The learned potential PET-OMat, first guess at the structure, which DFT may not use (20 atoms): 5 s on 4 vCPUs (AMD EPYC).", "Our DFT code, r²SCAN single point, 7 runs (20 atoms): from 14 s (72 k-points, light settings) to 44 s (64 k-points, spin-polarised, light settings) on 4 vCPUs, summing to 3.7 min.", "Our DFT code, r²SCAN single point, 21 runs (spin-polarised): from 6 s (20 atoms, 72 k-points, light settings) to 52 s (40 atoms, 36 k-points, light settings) on 16 vCPUs, summing to 7.4 min.", "Our DFT code, r²SCAN relaxation, 2 runs (20 atoms, spin-polarised): 36 s (54 k-points, 8 steps) and 43 s (90 k-points, 7 steps) on 16 vCPUs (AMD EPYC).", "Our DFT code, PBE0 single point, 4 runs (20 atoms, 24 k-points, spin-polarised): 96 s to 2.6 min each on 16 vCPUs, summing to 7.6 min.", "Our DFT code, PBEsol+U single point, 2 runs (20 atoms, 18 k-points, spin-polarised): 13 to 15 s each on 4 vCPUs (Intel Xeon).", "Our DFT code, PBE0 relaxation, 2 runs (20 atoms, 24 k-points, spin-polarised, 5 steps): 5.9 to 8.2 min each on 16 vCPUs (AMD EPYC).", "Our DFT code, r²SCAN single point with band energies, 2 runs (20 atoms, 200 k-points, spin-polarised): 24 s (bands at 5 k-points) and 28 s (bands at 101 k-points) on 16 vCPUs (AMD EPYC).", "Our DFT code, PBE0 single point with band energies (20 atoms, 32 k-points, bands at 1 k-point, spin-polarised): 1.7 min on 16 vCPUs (AMD EPYC).", "Together these used 9.1 vCPU-hours."]}}